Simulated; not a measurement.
{"formula": "MnGe3Br8", "space_group": "R-3m", "property": "magnetic ground state among collinear orders", "method": {"name": "r²SCAN+U+rVV10 (U = 1.7 eV on Mn)", "program": "dft", "known_error": "On oxides and halides with a U in our tests, it told rightly whether a magnet has a net moment or is an antiferromagnet in 158 of 184, missed measured ordered moments by 0.3 μB on average, and gave an order to 10 of 11 that really have none. Its competing phases and elements may have used any of our builds. Put on one zero, their energies agreed within 0.13 meV per atom in nine of ten, but about one magnetic run in fifty ended in another state."}, "notes": ["The moments are spins alone, and a site's is that within a sphere whose radius is about 0.4 of its atom's shortest bond.", "In our tests on five chlorides and bromides, the gap in r²SCAN with a U was up to 1.5 eV too narrow."], "caution": "Some of these results are doubtful; see the notes after them.", "values": {"magnetic_order": "antiferromagnetic", "kind_of_order_is_decided_in_this_method": true, "net_moment_μB_per_formula_unit": 0.0, "site_moments_μB": {"Mn": [4.57, -4.57]}, "list_of_orders": [{"order": "the ground state's order (spins opposed in 2/3 of the Mn–Mn pairs at 7.80 Å)", "energy_meV_per_magnetic_atom": -1.0}, {"order": "spins opposed in all of the Mn–Mn pairs at 7.80 Å", "energy_meV_per_magnetic_atom": -0.8}, {"order": "spins opposed in 1/3 of the Mn–Mn pairs at 7.80 Å", "energy_meV_per_magnetic_atom": -0.7}, {"order": "parallel spins", "energy_meV_per_magnetic_atom": 0}]}, "structure": {"cell": {"a": 7.941, "c": 18.941}, "sites": [["Mn", "3a", 0, 0, 0], ["Ge", "9e", 0.5, 0, 0], ["Br", "6c", 0, 0, 0.248], ["Br", "18h", 0.161, 0.839, 0.0825]], "relaxed_in": "r²SCAN+U+rVV10 (U = 1.7 eV on Mn)", "starting_structure": "a calculated one from the Alexandria database"}, "ground_state": {"method": "r²SCAN+U+rVV10", "program": "dft", "energy_above_hull_meV_per_atom": 14}, "notes_on_the_results": {"notes": ["By their coarse meshes of k-points, the list's energies can be several meV off.", "The crystal's relaxation began in space group C2/m with 12 atoms in the primitive cell, and ended within 0.03 Å of the higher symmetry of space group R-3m.", "Spins are opposed in 2/3 of the Mn–Mn pairs at 7.80 Å and in 2/3 at 7.94 Å. The spins form alternating (012) layers, 5.6 Å apart. With its spins parallel, the net moment is 5.00 μB per formula unit, which counts the spin outside the spheres too. The spins lie 7.8 Å or more apart and hardly couple, so they would be paramagnetic at all but the lowest temperatures.", "This is the lowest state found from eight collinear starts. The list's distances and energies, per Mn, are from rougher runs with fewer k-points, on the structure relaxed from parallel spins. With the two compared states relaxed and with the full k-points, this state lies 1.0 meV per Mn below parallel spins."]}}